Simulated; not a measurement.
{"formula": "Ti5Si3", "space_group": "P6_3/mcm", "property": "relaxed structure and ground state", "method": {"name": "r²SCAN+D3", "program": "dft", "in_general": "The crystal is relaxed with density functional theory in a plane-wave PAW code, using r²SCAN+D3, with spin. That is r²SCAN, a meta-GGA functional, with the D3(BJ) correction for dispersion forces. DFT starts from a learned potential's guess (PET-MAD or PET-OMat) where that lies near the starting structure, and from the starting structure too where the guess goes far. A few collinear magnetic orders are tried wherever a moment survives, and the relaxation keeps the starting symmetry unless such an order lowers it. All this is at 0 K, for perfectly ordered crystals, without zero-point energy, spin–orbit coupling or a Hubbard U. D3 adds an attraction between pairs of atoms, whose strength goes by their elements and their numbers of neighbours. It is used with Becke–Johnson damping and without its three-body term. D4 has one, but its pair terms differ too, since they depend on charges and have other fitted numbers. In the binding between layers, chains or molecules, that difference outweighed the triples in about half of 38 crystals that we compared. For some elements the pairs' strength can change abruptly with the number of neighbours, which put steps of up to 75 meV per atom in the energies of their measured crystals as we scaled the cells. Such steps turned up with Cr, Mn, Fe, Co, Ni, Ge, Mo, Tc, Ru, Pd, In, Sn, W, Re, Tl and Pb, though seldom with some of them."}, "structure": {"cell": {"a": 7.403, "c": 5.069}, "sites": [["Ti", "4d", "1/3", "2/3", 0], ["Ti", "6g", 0.2494, 0, 0.25], ["Si", "6g", 0.6076, 0, 0.25]], "relaxed_in": "r²SCAN+D3", "starting_structure": "a measured one from the Crystallography Open Database", "before_relaxation": {"space_group": "P6_3/mcm", "cell": {"a": 7.465, "c": 5.162}, "sites": [["Ti", "4d", "1/3", "2/3", 0], ["Ti", "6g", 0.23, 0, 0.25], ["Si", "6g", 0.6, 0, 0.25]]}}, "values": {"volume_Å3_per_atom": 15.04, "density_g_per_cm3": 4.47, "formation_energy_eV_per_atom": -0.835, "band_gap_eV": 0.0, "magnetic_order": "none"}, "measured": ["Measured at an unlisted temperature: a = 7.465 Å and c = 5.162 Å (Journal of Metals 3, 772, 1951; COD 1541130). The relaxed volume is 3.4% smaller. In the measured cell, the relaxed fractional coordinates put every atom within 0.15 Å of its measured place."], "notes_on_the_results": {"notes": ["Relaxed Ti₅Si₃: space group P6_3/mcm, 16 atoms in the primitive cell, 15.04 Å³ per atom, 4.47 g/cm³", "Neighbours: Ti1 has 8 Ti (2 at 2.53 and 6 at 3.10 Å) and 6 Si at 2.61 Å. Ti2 has 5 Si (2 at 2.55, 1 at 2.65 and 2 at 2.75 Å) and 10 Ti (4 at 3.10, 4 at 3.14 and 2 at 3.20 Å). Si has 9 Ti at 2.55 to 2.75 Å. The shortest Si–Si distance is 2.99 Å.", "Formation energy: −0.835 eV per atom, from ω-Ti (space group P6/mmm; r²SCAN+D3 puts this form 22 meV per atom lower than hcp Ti) and Si (space group Fd-3m).", "Magnetism: no moments. No lower state came from starting with parallel or opposed spins.", "Band gap (r²SCAN+D3): none, so it is a metal. The density of states at the Fermi level, averaged over about 0.1 eV, is 0.48 per eV per atom."]}, "run_times": {"this_calculation": ["r²SCAN+D3 single point, 10 runs (16 atoms): from 9 s (175 k-points, light settings) to 59 s (175 k-points, spin-polarised, light settings) on 4 vCPUs (Intel Xeon), summing to 3.4 min.", "r²SCAN+D3 single point, 3 runs (spin-polarised, light settings): from 7 s (16 atoms, 175 k-points) to 35 s (32 atoms, 126 k-points) on 16 vCPUs (AMD EPYC), summing to 76 s.", "r²SCAN+D3 relaxation (16 atoms, 200 k-points, 6 steps): 12 s on 16 vCPUs (AMD EPYC).", "r²SCAN+D3 single point with band energies (16 atoms, 216 k-points, bands at 104 k-points): 12 s on 16 vCPUs (Intel Xeon).", "s-dftd3, D3 dispersion energies at several volumes (16 atoms): 1 s on 4 vCPUs (AMD EPYC).", "Together these used 40 vCPU-minutes."]}}